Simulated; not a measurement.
{"formula": "PtP2Br8", "space_group": "C2/m", "property": "spin–orbit splittings at the band edges", "method": {"name": "r²SCAN with spin–orbit coupling", "program": "dft", "known_error": "In our tests on 11 semiconductors with no atom heavier than tellurium, r²SCAN's split-off energies were typically 5% under the measured ones (in Carrier and Wei, arXiv:cond-mat/0403409), while its gaps are usually too narrow, and its spin splittings have had only one test against measurement (Sakano et al., arXiv:1205.3005)."}, "notes": ["The bands, and so the gap, were made self-consistent with spin–orbit coupling, with no atom moved.", "The crystal has an inversion, which with time reversal keeps every level twofold, so no band's spins are split.", "Coordinates of k are in the reciprocal axes of the conventional cell."], "caution": "The crystal's structure or ground state is in some doubt; see the notes after the results.", "structure": {"cell": {"a": 15.095, "b": 7.431, "c": 9.615, "beta": 138.6}, "sites": [["Pt", "2a", 0, 0, 0], ["P", "4i", 0.2284, 0, 0.2655], ["Br", "4i", 0.0068, 0, 0.7541], ["Br", "4i", 0.3426, 0, 0.5948], ["Br", "8j", 0.19, 0.2688, 0.7506]], "relaxed_in": "r²SCAN+rVV10", "starting_structure": "a guess, made by putting other elements into another crystal's structure, and relaxing or resizing it with learned potentials"}, "values": {"r²SCAN_gap_without_the_coupling_eV": 1.47, "r²SCAN_gap_with_the_coupling_eV": 1.38, "valence_top_at": "near k = (0.98, 0.27, −0.48)", "conduction_bottom_at": "Γ", "valence_spin_splitting_meV": 0, "valence_spin_splitting_coefficient_α_eV_Å": 0, "conduction_spin_splitting_meV": 0, "conduction_spin_splitting_coefficient_α_eV_Å": 0}, "ground_state": {"method": "r²SCAN+rVV10", "program": "dft", "energy_above_hull_meV_per_atom": 0, "magnetic_order": "none"}, "notes_on_the_results": {"notes": ["Without the coupling, neither edge is a threefold level that lies clear of the other bands, so no split-off energy is given.", "The remaining notes are on the crystal's structure and ground state.", "The crystal's relaxation moved far from the starting structure.", "In our tests on crystals of molecules, so narrow a gap in r²SCAN+rVV10 was typically 25 to 40% narrower than HSE06's."]}, "run_times": {"this_property": ["r²SCAN single point, 2 runs (11 atoms): 8 s (3×3×3 k-mesh) and 17 s (100 k-points) on 4 vCPUs (Intel Xeon).", "r²SCAN single point with band energies (11 atoms, 3×3×3 k-mesh, bands at 68 k-points): 14 s on 16 vCPUs (Intel Xeon).", "r²SCAN single point with band energies, 2 runs (11 atoms, 3×3×3 k-mesh): 11 s (bands at 15 k-points) and 14 s (bands at 25 k-points) on 4 vCPUs (Intel Xeon).", "r²SCAN+SOC single point with band energies (11 atoms, 3×3×3 k-mesh, with a search for the band edges over many further k-points): 14 s on 16 vCPUs (Intel Xeon).", "Together these used 11 vCPU-minutes."]}}